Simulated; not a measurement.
{"material": "amorphous SiO₂/largely crystalline HfO₂ with an oxide layer of 75% Ta and 25% Lu", "family": "dipole layers between amorphous silica and largely crystalline hafnia", "design": {"dopant": "Lu", "codopant": "Ta", "share": 75}, "added_cations_1e14_per_cm2": {"Lu": 1.81, "Ta": 5.44}, "method": "Learned potentials made this structure. NEP89 quenched the two films, and PET-MAD relaxed them, and then, with every mass set to 25 u, melted the middle of the stack at 5000 K, held it at 3200 K for 4.5 ps, cooled it to 1400 K in 9 ps and then to 100 K, and relaxed it. r²SCAN at 500 eV (PAW, Γ point, dipole correction) then relaxed it for up to 12 steps, towards 0.12 eV/Å. Atoms tagged 0 stayed where the potentials put them, and those tagged 2 moved as one body. The undoped stacks' and crystalline oxides' values were calculated beforehand in the DFT code, with the same PAW files. A threshold shift is the vacuum step of a blank, which is the same stack with a layer of HfO₂, less this stack's.", "check_against_measurements": "This method missed its check: for six elements, differences between mean shifts were 0.32 V off, where 0.25 was allowed and predicting no change gives 0.44. That supports a large change's direction, and not its size. The other quantities are unchecked. No measured shift was compared for Lu.", "limits": "There is no silicon channel, gate metal or fixed charge, and the layer was put at the interface by hand. The potentials have no explicit long-range electrostatics. PET-MAD's energies favour large dipoles more than r²SCAN's do, so it probably exaggerates differences between layers. The slab's free faces can set its gap. The melt's height is fixed by an assumed volume for each oxide, which the added thickness mostly repeats.", "note": "This is one small glass. Its step scatters from glass to glass by 0.6 to 1.2 V, depending on the layer, so only the mean of many is a prediction. A state's shares are as the DFT code divides it among the atoms, and another division would give other shares.", "zero_of_the_shifts": "The blank only adds HfO₂ to HfO₂, which should shift nothing, yet its vacuum step lies 0.26 ± 0.05 V from that of the stack with no layer, for an unknown cause. So the zero of these shifts is unsure by about that much, and those from the blank were mostly more negative than the measured ones.", "threshold_shift_of_all_cells_V": {"mean": 0.035, "standard_error": 0.078, "cells": 127, "mean_from_the_stack_with_no_layer": 0.296}, "r2SCAN": {"vacuum_step_hafnia_less_silica_eV": -1.819, "slab_gap_eV": 3.596, "highest_filled_state_shares": {"O": 0.95, "Si": 0.03, "Hf": 0.0, "Ta": 0.0, "Lu": 0.02}, "lowest_empty_state_shares": {"O": 0.37, "Si": 0.0, "Hf": 0.14, "Ta": 0.49, "Lu": 0.0}, "threshold_shift_V": 0.45, "largest_force_left_eV_per_angstrom": 0.104, "dopants": {"Lu": {"effective_coordination_number": 5.08, "oxygen_bond_angstrom": 2.2, "share_of_its_oxygens_on_Si": 0.1, "share_of_its_oxygens_on_Hf": 0.7}, "Ta": {"effective_coordination_number": 5.23, "oxygen_bond_angstrom": 1.952, "share_of_its_oxygens_on_Si": 0.2, "share_of_its_oxygens_on_Hf": 0.67}}, "Si_O_Si_bridges": 44, "oxygens_on_one_Si": 8, "O_O_bonds": 0}, "structure_from_the_learned_potentials": {"cell_angstrom": [10.5, 10.5, 30.0], "elements": "O O Si O O O O Si Si O O Si O O O Si O O Si Si Si O O Si O O O Si O O Si Si O O O O O Si Si O O O Si Si O O Si O O Si O O O O O O O O O Si O Si Si O O O O Si Si O O Si Hf O O O Hf Hf O O O Hf O Hf O Hf Hf O O Hf Hf O O O O Hf O O O O Hf Hf O Hf Hf O O O O O O O O O Hf Hf Hf Hf O O O O O Hf O O Hf O O O O Hf O O O Hf Hf O O O Hf O O O O Ta O O O Ta O O O Ta O O O O Ta O Ta O O O Lu O O Ta O Lu", "tags": "10001011101011000110110111110011001110110101000100010101111001010000100011221212111121222222212221121212211211221112122212211111111212221122122111111111111111111111111111", "positions_angstrom": [[10.227, 2.559, 11.309], [0.514, 7.755, 8.242], [7.578, 5.099, 6.28], [5.448, 2.96, 7.634], [10.037, 0.03, 11.372], [6.96, 9.418, 6.063], [8.903, 5.645, 12.324], [7.382, 5.152, 12.629], [2.658, 0.506, 9.69], [1.35, 4.02, 5.696], [5.619, 3.836, 18.414], [0.034, 3.964, 6.68], [1.306, 1.345, 9.761], [4.69, 2.77, 15.349], [3.249, 5.728, 5.926], [6.077, 6.374, 8.534], [7.47, 6.648, 5.706], [9.853, 6.232, 9.969], [10.292, 1.269, 10.328], [3.808, 7.034, 6.69], [5.697, 3.042, 11.171], [6.881, 4.084, 11.537], [5.039, 7.69, 5.862], [7.952, 0.406, 14.456], [1.465, 4.707, 14.014], [7.705, 9.823, 10.592], [6.49, 1.726, 10.659], [5.129, 6.76, 11.56], [6.71, 7.757, 7.967], [0.316, 5.029, 7.872], [6.558, 0.262, 9.983], [8.771, 9.617, 11.773], [4.504, 6.445, 8.064], [2.979, 3.756, 7.767], [9.403, 0.214, 15.198], [9.292, 8.105, 11.824], [9.872, 3.131, 13.899], [4.164, 3.02, 8.591], [9.896, 6.659, 11.529], [8.009, 9.897, 13.185], [4.05, 3.232, 5.443], [2.0, 6.117, 9.619], [5.555, 2.891, 6.028], [8.387, 3.157, 14.503], [9.461, 0.794, 8.874], [3.743, 1.508, 9.0], [9.966, 0.881, 7.345], [2.952, 10.418, 11.197], [0.534, 10.145, 7.032], [2.902, 4.169, 6.176], [2.411, 9.718, 8.772], [5.945, 6.503, 10.158], [6.595, 4.036, 5.516], [6.235, 6.314, 12.692], [0.008, 2.388, 7.068], [5.202, 9.977, 10.297], [4.606, 8.234, 11.987], [3.722, 5.948, 11.63], [6.4, 5.953, 16.913], [0.559, 6.25, 8.883], [9.084, 4.483, 6.115], [4.389, 9.797, 11.666], [1.488, 8.949, 7.686], [4.734, 3.662, 9.989], [8.576, 0.774, 6.535], [6.12, 1.372, 5.853], [6.996, 5.216, 7.816], [7.029, 0.372, 6.789], [2.183, 5.741, 11.188], [2.605, 8.134, 6.8], [6.599, 0.377, 8.414], [6.583, 7.89, 6.343], [1.916, 1.942, 18.903], [3.096, 3.851, 18.851], [6.466, 5.454, 24.548], [1.547, 0.206, 22.742], [6.812, 9.974, 17.368], [2.658, 8.953, 23.024], [0.034, 8.993, 20.768], [9.324, 3.705, 22.544], [10.362, 7.662, 15.871], [1.646, 5.483, 19.366], [0.649, 0.51, 19.698], [9.442, 3.81, 20.496], [4.024, 1.956, 24.513], [4.583, 6.932, 17.196], [0.072, 0.203, 24.13], [4.077, 0.207, 22.548], [9.273, 1.956, 24.504], [2.661, 1.956, 23.033], [7.908, 5.454, 23.021], [9.271, 5.459, 24.5], [6.468, 8.949, 24.549], [3.012, 1.934, 20.729], [1.215, 1.954, 24.557], [5.323, 0.2, 24.134], [4.075, 3.703, 22.549], [3.297, 6.912, 18.841], [0.56, 2.223, 17.311], [6.794, 3.702, 22.742], [4.425, 3.657, 20.492], [5.321, 7.201, 24.127], [8.663, 4.052, 18.58], [5.322, 3.702, 24.134], [7.91, 1.953, 23.026], [8.792, 10.211, 18.304], [2.969, 5.498, 20.95], [1.544, 3.704, 22.743], [5.572, 2.13, 20.785], [8.104, 8.908, 20.858], [9.322, 7.203, 22.537], [6.794, 0.202, 22.739], [0.717, 7.433, 19.034], [5.464, 5.457, 20.6], [9.876, 9.443, 16.591], [0.069, 3.704, 24.132], [3.199, 9.766, 16.75], [2.658, 5.456, 23.027], [1.214, 5.456, 24.551], [9.326, 0.208, 22.542], [7.526, 4.501, 14.129], [4.072, 7.201, 22.543], [6.467, 1.95, 24.553], [4.685, 0.372, 20.379], [8.582, 1.961, 20.794], [8.508, 6.741, 18.564], [9.168, 0.065, 20.323], [8.003, 8.596, 16.478], [6.784, 0.306, 15.597], [2.695, 8.562, 20.846], [3.368, 1.841, 17.424], [0.069, 7.203, 24.124], [5.942, 0.385, 18.858], [1.541, 7.204, 22.732], [4.024, 8.952, 24.499], [7.908, 8.953, 23.019], [6.889, 5.507, 18.996], [5.062, 8.949, 17.026], [6.792, 7.203, 22.732], [1.216, 8.951, 24.549], [9.431, 7.251, 20.342], [9.273, 8.954, 24.494], [4.023, 5.456, 24.504], [0.104, 5.596, 20.666], [1.252, 9.623, 17.484], [1.481, 9.167, 19.511], [0.961, 4.995, 17.534], [8.087, 5.441, 20.809], [0.982, 6.595, 11.972], [4.021, 1.649, 13.903], [3.346, 0.311, 15.146], [3.124, 10.328, 18.96], [4.819, 0.16, 12.968], [4.28, 3.477, 17.104], [5.161, 8.899, 20.762], [9.79, 5.051, 15.82], [8.489, 2.904, 16.112], [2.954, 7.806, 16.194], [9.919, 3.684, 17.157], [4.81, 2.75, 12.5], [4.412, 7.22, 20.48], [1.812, 4.191, 11.382], [7.657, 1.879, 13.834], [3.62, 5.152, 16.525], [1.336, 6.076, 15.682], [2.253, 2.062, 13.384], [5.726, 7.193, 18.965], [0.939, 3.335, 12.854], [0.707, 3.412, 19.691], [8.403, 6.581, 16.358]]}, "structure_after_r2SCAN": {"cell_angstrom": [10.5, 10.5, 30.0], "elements": "O O Si O O O O Si Si O O Si O O O Si O O Si Si Si O O Si O O O Si O O Si Si O O O O O Si Si O O O Si Si O O Si O O Si O O O O O O O O O Si O Si Si O O O O Si Si O O Si Hf O O O Hf Hf O O O Hf O Hf O Hf Hf O O Hf Hf O O O O Hf O O O O Hf Hf O Hf Hf O O O O O O O O O Hf Hf Hf Hf O O O O O Hf O O Hf O O O O Hf O O O Hf Hf O O O Hf O O O O Ta O O O Ta O O O Ta O O O O Ta O Ta O O O Lu O O Ta O Lu", "tags": "10001011101011000110110111110011001110110101000100010101111001010000100011221212111121222222212221121212211211221112122212211111111212221122122111111111111111111111111111", "positions_angstrom": [[10.03, 2.607, 11.095], [0.514, 7.755, 8.242], [7.578, 5.099, 6.28], [5.448, 2.96, 7.634], [9.929, 0.067, 11.424], [6.96, 9.418, 6.063], [8.8, 5.59, 12.266], [7.324, 4.989, 12.576], [2.673, 0.495, 9.701], [1.35, 4.02, 5.696], [5.337, 3.265, 18.151], [0.034, 3.964, 6.68], [1.299, 1.271, 9.908], [4.466, 2.308, 15.13], [3.249, 5.728, 5.926], [6.077, 6.374, 8.534], [7.47, 6.648, 5.706], [9.837, 6.209, 9.952], [10.224, 1.228, 10.3], [3.808, 7.034, 6.69], [5.649, 2.841, 11.153], [6.842, 3.869, 11.549], [5.039, 7.69, 5.862], [7.7, 0.163, 14.268], [1.318, 4.419, 13.808], [7.798, 9.631, 10.392], [6.44, 1.502, 10.701], [5.058, 6.565, 11.535], [6.71, 7.757, 7.967], [0.316, 5.029, 7.872], [6.58, 0.079, 9.95], [8.74, 9.504, 11.686], [4.504, 6.445, 8.064], [2.979, 3.756, 7.767], [9.145, -0.159, 14.98], [9.424, 8.061, 11.84], [9.753, 2.796, 13.699], [4.164, 3.02, 8.591], [9.879, 6.565, 11.526], [7.754, 9.696, 12.962], [4.05, 3.232, 5.443], [1.985, 6.1, 9.637], [5.555, 2.891, 6.028], [8.301, 2.874, 14.366], [9.461, 0.794, 8.874], [3.743, 1.508, 9.0], [9.966, 0.881, 7.345], [3.064, 10.368, 11.172], [0.534, 10.145, 7.032], [2.902, 4.169, 6.176], [2.411, 9.718, 8.772], [5.936, 6.399, 10.16], [6.595, 4.036, 5.516], [6.147, 6.116, 12.687], [0.008, 2.388, 7.068], [5.274, 9.693, 10.221], [4.488, 8.025, 11.93], [3.679, 5.717, 11.624], [6.087, 5.426, 16.601], [0.559, 6.25, 8.883], [9.084, 4.483, 6.115], [4.442, 9.588, 11.581], [1.488, 8.949, 7.686], [4.77, 3.599, 9.987], [8.576, 0.774, 6.535], [6.12, 1.372, 5.853], [6.996, 5.216, 7.816], [7.029, 0.372, 6.789], [2.137, 5.554, 11.163], [2.605, 8.134, 6.8], [6.599, 0.377, 8.414], [6.583, 7.89, 6.343], [1.62, 1.36, 18.54], [2.775, 3.274, 18.552], [6.116, 4.854, 24.216], [1.196, -0.394, 22.41], [6.537, 9.458, 17.064], [2.308, 8.353, 22.691], [-0.286, 8.425, 20.423], [8.973, 3.104, 22.211], [10.034, 7.194, 15.482], [1.354, 4.98, 19.065], [0.337, -0.051, 19.367], [9.083, 3.244, 20.162], [3.673, 1.356, 24.18], [4.304, 6.453, 16.874], [-0.279, -0.398, 23.797], [3.726, -0.393, 22.216], [8.922, 1.356, 24.171], [2.31, 1.356, 22.7], [7.557, 4.853, 22.688], [8.92, 4.858, 24.167], [6.117, 8.349, 24.216], [2.654, 1.384, 20.405], [0.864, 1.354, 24.224], [4.972, -0.4, 23.8], [3.724, 3.103, 22.216], [2.984, 6.386, 18.52], [0.388, 1.686, 16.889], [6.443, 3.101, 22.409], [4.113, 3.076, 20.182], [4.971, 6.601, 23.794], [8.314, 3.531, 18.3], [4.971, 3.102, 23.801], [7.559, 1.353, 22.693], [8.519, 9.637, 17.984], [2.657, 4.906, 20.627], [1.194, 3.104, 22.41], [5.22, 1.529, 20.493], [7.786, 8.315, 20.525], [8.971, 6.602, 22.204], [6.444, -0.398, 22.406], [0.396, 6.876, 18.689], [5.146, 4.9, 20.27], [9.563, 8.943, 16.254], [-0.281, 3.104, 23.799], [2.92, 9.311, 16.392], [2.307, 4.855, 22.694], [0.863, 4.856, 24.218], [8.975, -0.393, 22.209], [7.504, 4.319, 14.074], [3.722, 6.601, 22.21], [6.116, 1.35, 24.22], [4.364, -0.235, 20.076], [8.262, 1.376, 20.466], [8.194, 6.208, 18.235], [8.841, -0.518, 19.993], [7.679, 8.086, 16.124], [6.541, -0.012, 15.403], [2.365, 7.996, 20.507], [3.134, 1.26, 17.136], [-0.282, 6.603, 23.791], [5.728, -0.28, 18.67], [1.19, 6.604, 22.399], [3.674, 8.352, 24.166], [7.557, 8.352, 22.686], [6.588, 4.972, 18.663], [4.769, 8.485, 16.689], [6.441, 6.603, 22.398], [0.865, 8.35, 24.216], [9.111, 6.68, 20.007], [8.923, 8.354, 24.161], [3.672, 4.856, 24.171], [-0.214, 5.005, 20.329], [0.958, 9.097, 17.141], [1.162, 8.617, 19.154], [0.827, 4.48, 17.233], [7.757, 4.878, 20.496], [0.944, 6.38, 11.994], [3.828, 1.281, 13.66], [3.079, -0.144, 14.781], [2.826, 9.761, 18.636], [4.929, -0.092, 12.886], [3.984, 2.976, 16.863], [4.856, 8.303, 20.513], [9.598, 4.576, 15.684], [8.336, 2.471, 15.935], [2.677, 7.336, 15.87], [9.78, 3.184, 17.017], [4.649, 2.504, 12.378], [4.098, 6.653, 20.16], [1.761, 3.999, 11.222], [7.467, 1.664, 13.681], [3.366, 4.659, 16.28], [1.088, 5.699, 15.451], [2.062, 1.762, 13.131], [5.413, 6.669, 18.643], [0.811, 3.08, 12.635], [0.261, 2.849, 19.146], [8.081, 6.034, 15.937]]}, "run_times": ["melt and quench of 2 cells with the learned potential PET-MAD, 64 runs (170 atoms): 3,289 to 6,056 s each on 4 vCPUs (AMD EPYC, Intel Xeon).", "r²SCAN relaxation, 127 runs (170 atoms): 133 to 1,243 s each on 16 vCPUs (AMD EPYC, Intel Xeon).", "HSE06 single point, 4 runs (170 atoms): 658 to 1,104 s each on 16 vCPUs (AMD EPYC, Intel Xeon)."]}